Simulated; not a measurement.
{"material": "amorphous SiO₂/largely crystalline HfO₂ with an oxide layer of 75% Ra and 25% Dy", "family": "dipole layers between amorphous silica and largely crystalline hafnia", "design": {"dopant": "Ra", "codopant": "Dy", "share": 25}, "added_cations_1e14_per_cm2": {"Dy": 1.81, "Ra": 5.44}, "method": "Learned potentials made this structure. NEP89 quenched the two films, and PET-MAD relaxed them, and then, with every mass set to 25 u, melted the middle of the stack at 5000 K, held it at 3200 K for 4.5 ps, cooled it to 1400 K in 9 ps and then to 100 K, and relaxed it. r²SCAN in our DFT code at 500 eV (PAW, Γ point, dipole correction) then relaxed it for up to 12 steps, towards 0.12 eV/Å. Atoms tagged 0 stayed where the potentials put them, and those tagged 2 moved as one body. The undoped stacks' and crystalline oxides' values were calculated beforehand in our DFT code, with the same PAW files. A threshold shift is the vacuum step of a blank, which is the same stack with a layer of HfO₂, less this stack's. The learned potential is poor for open 4f shells, so it melted Y in place of Dy, and only the DFT relaxation tells the two apart. There Dy is trivalent, with its 4f electrons held in the core, so their levels are left out of the gap.", "check_against_measurements": "This method missed its check: for six elements, differences between mean shifts were 0.32 V off, where 0.25 was allowed and predicting no change gives 0.44. That supports a large change's direction, and not its size. The other quantities are unchecked. Measured with Dy alone, in other stacks: about −0.25 V from a 1 nm cap, of which an unknown share reached the interface (Van Elshocht et al., Journal of Vacuum Science and Technology B 27, 209, 2009). No measured shift was compared for Ra.", "limits": "There is no silicon channel, gate metal or fixed charge, and the layer was put at the interface by hand. The potentials have no explicit long-range electrostatics. PET-MAD's energies favour large dipoles more than r²SCAN's do, so it probably exaggerates differences between layers. The slab's free faces can set its gap. The melt's height is fixed by an assumed volume for each oxide, which the added thickness mostly repeats.", "note": "This is one small glass. Its step scatters from glass to glass by 0.6 to 1.2 V, depending on the layer, so only the mean of many is a prediction. A state's shares are as our DFT code divides it among the atoms, and another division would give other shares.", "caution": "Some of these results are doubtful; see the notes after them.", "zero_of_the_shifts": "The blank only adds HfO₂ to HfO₂, which should shift nothing, yet its vacuum step lies 0.26 ± 0.05 V from that of the stack with no layer, for an unknown cause. So the zero of these shifts is unsure by about that much, and those from the blank were mostly more negative than the measured ones.", "threshold_shift_of_all_cells_V": {"mean": -1.025, "standard_error": 0.08, "cells": 124, "mean_from_the_stack_with_no_layer": -0.768}, "r2SCAN": {"vacuum_step_hafnia_less_silica_eV": -0.493, "slab_gap_eV": 4.001, "highest_filled_state_shares": {"O": 0.95, "Si": 0.0, "Hf": 0.05, "Ra": 0.0, "Dy": 0.0}, "lowest_empty_state_shares": {"O": 0.56, "Si": 0.02, "Hf": 0.2, "Ra": 0.2, "Dy": 0.01}, "threshold_shift_V": -1.182, "largest_force_left_eV_per_angstrom": 0.117, "dopants": {"Dy": {"effective_coordination_number": 4.59, "oxygen_bond_angstrom": 2.217, "share_of_its_oxygens_on_Si": 0.5, "share_of_its_oxygens_on_Hf": 0.5}, "Ra": {"effective_coordination_number": 5.96, "oxygen_bond_angstrom": 2.848, "share_of_its_oxygens_on_Si": 0.41, "share_of_its_oxygens_on_Hf": 0.62}}, "Si_O_Si_bridges": 43, "oxygens_on_one_Si": 10, "O_O_bonds": 0}, "structure_from_the_learned_potentials": {"cell_angstrom": [10.5, 10.5, 30.0], "elements": "O O O Si O O O Si Si Si O O O O Si O O O O O O O O O O Si Si O O O Si Si O Si O O Si O O O Si Si Si O Si O O Si O O O O O O O O Si O Si O O Si Si O Si O Si Si O Si O O O Hf O O Hf O O Hf O O O Hf O O Hf Hf Hf O O Hf Hf O O O Hf Hf O O O O O O O Hf O Hf Hf Hf O O O O O O O Hf O O Hf O O Hf O Hf O O O Hf Hf O Hf O O O O O O O O Hf Hf O Ra Dy O O O O O Ra Ra O O O Ra O Ra Ra Dy", "tags": "10011101101011011000001010011010111000100000101001110010001011000011011122122111111212222111221121222212211112121222111122112111111121211222212111111111111111111", "positions_angstrom": [[6.952, 8.636, 12.122], [8.244, 7.063, 5.234], [1.873, 1.411, 7.053], [2.81, 3.93, 13.597], [0.384, 0.933, 12.431], [2.366, 6.277, 10.256], [1.326, 9.439, 7.322], [6.35, 5.099, 10.617], [9.92, 2.582, 9.713], [7.905, 9.722, 8.53], [6.355, 0.77, 11.841], [9.821, 8.393, 6.512], [7.014, 4.859, 12.049], [1.758, 3.078, 12.72], [4.308, 3.884, 6.443], [2.825, 0.881, 11.553], [5.812, 3.54, 10.174], [9.495, 9.501, 8.859], [7.973, 9.884, 5.319], [5.726, 4.216, 5.719], [7.394, 2.097, 5.586], [3.8, 10.243, 7.548], [8.75, 10.289, 12.985], [7.485, 3.846, 7.636], [7.277, 5.734, 9.451], [7.238, 3.66, 6.023], [0.405, 1.994, 6.803], [0.897, 2.52, 10.391], [4.273, 0.713, 15.458], [1.698, 5.361, 7.789], [3.432, 5.386, 11.044], [2.68, 9.256, 8.17], [3.335, 3.879, 10.476], [3.086, 9.766, 11.252], [9.019, 1.566, 10.666], [7.784, 0.582, 7.649], [1.443, 4.853, 6.259], [3.001, 4.612, 5.748], [6.361, 2.167, 14.645], [8.394, 4.509, 5.244], [8.338, 4.94, 8.494], [3.43, 1.327, 7.443], [1.965, 6.646, 8.728], [0.536, 7.417, 8.786], [6.243, 9.83, 11.211], [4.382, 4.26, 8.046], [9.259, 4.086, 9.593], [0.031, 8.687, 7.915], [7.431, 8.528, 7.491], [2.429, 9.569, 9.761], [2.621, 8.855, 12.487], [4.684, 9.407, 11.098], [0.649, 3.451, 6.166], [0.347, 5.81, 5.456], [6.951, 9.732, 9.782], [4.195, 2.248, 6.356], [9.213, 5.822, 5.771], [9.158, 5.789, 7.398], [4.801, 2.157, 15.018], [9.852, 1.128, 5.922], [3.218, 5.277, 12.658], [9.275, 1.171, 12.271], [8.248, 0.815, 6.095], [3.086, 7.684, 8.11], [8.273, 8.459, 6.076], [10.147, 2.132, 8.198], [1.539, 1.841, 11.716], [4.372, 3.328, 9.363], [3.798, 1.894, 8.915], [8.229, 8.72, 13.193], [9.46, 7.718, 13.064], [4.95, 5.963, 10.806], [9.201, 1.213, 22.49], [5.277, 10.05, 23.191], [2.023, 6.454, 21.27], [4.003, 2.907, 24.388], [5.476, 6.37, 22.878], [5.122, 9.822, 21.028], [9.502, 8.165, 22.072], [1.29, 4.712, 20.269], [4.898, 0.943, 18.628], [2.779, 3.338, 19.857], [0.467, 4.885, 18.493], [2.897, 7.933, 24.135], [2.157, 4.373, 14.938], [1.109, 4.583, 22.695], [5.37, 2.837, 22.848], [7.831, 1.17, 24.026], [0.439, 6.579, 22.678], [0.363, 2.892, 20.84], [5.179, 2.614, 20.714], [6.522, 2.34, 19.1], [2.657, 4.586, 23.998], [3.458, 9.888, 24.583], [8.946, 4.07, 22.238], [7.382, 6.789, 21.794], [0.038, 2.781, 22.955], [3.948, 0.731, 20.414], [6.076, 8.318, 23.68], [6.925, 6.158, 24.375], [3.863, 4.49, 22.352], [6.391, 4.556, 22.471], [10.48, 1.269, 18.25], [8.791, 9.691, 23.988], [1.202, 8.528, 23.225], [10.42, 6.791, 17.815], [10.234, 10.336, 20.447], [4.384, 9.926, 17.111], [4.368, 4.586, 20.231], [8.052, 7.792, 23.55], [5.773, 4.34, 18.807], [9.199, 2.84, 24.508], [5.036, 6.203, 16.779], [1.526, 2.916, 24.56], [1.627, 6.342, 24.439], [1.181, 0.924, 23.02], [4.462, 3.23, 16.195], [3.286, 7.79, 20.416], [8.156, 3.346, 19.855], [4.941, 6.48, 20.777], [10.288, 10.02, 22.426], [3.93, 7.96, 22.476], [2.474, 9.867, 20.369], [3.265, 6.999, 17.389], [6.214, 0.227, 24.766], [5.976, 4.385, 16.735], [3.66, 8.452, 15.91], [3.152, 5.739, 19.049], [2.385, 10.456, 17.551], [0.963, 9.807, 18.775], [9.531, 1.711, 19.889], [9.944, 8.841, 17.85], [7.963, 4.484, 23.873], [4.183, 8.393, 18.613], [6.494, 1.109, 22.461], [10.1, 5.871, 20.825], [7.801, 0.819, 19.237], [6.724, 2.923, 24.356], [9.355, 6.216, 23.886], [3.88, 1.111, 22.512], [4.082, 6.198, 24.397], [8.267, 5.309, 20.562], [2.756, 1.306, 24.159], [1.61, 7.83, 18.914], [9.329, 5.171, 13.939], [7.354, 7.291, 16.524], [1.509, 6.753, 16.499], [8.679, 2.421, 13.088], [7.504, 8.544, 14.643], [7.068, 2.734, 17.234], [4.174, 2.945, 13.656], [1.058, 8.786, 14.568], [1.904, 2.914, 17.181], [7.114, 5.323, 15.432], [6.355, 9.295, 17.108], [9.393, 6.717, 16.142], [8.123, 0.614, 16.167], [8.286, 6.414, 18.765], [4.864, 7.517, 13.694], [7.299, 8.834, 19.839], [6.528, 2.71, 12.549]]}, "structure_after_r2SCAN": {"cell_angstrom": [10.5, 10.5, 30.0], "elements": "O O O Si O O O Si Si Si O O O O Si O O O O O O O O O O Si Si O O O Si Si O Si O O Si O O O Si Si Si O Si O O Si O O O O O O O O Si O Si O O Si Si O Si O Si Si O Si O O O Hf O O Hf O O Hf O O O Hf O O Hf Hf Hf O O Hf Hf O O O Hf Hf O O O O O O O Hf O Hf Hf Hf O O O O O O O Hf O O Hf O O Hf O Hf O O O Hf Hf O Hf O O O O O O O O Hf Hf O Ra Dy O O O O O Ra Ra O O O Ra O Ra Ra Dy", "tags": "10011101101011011000001010011010111000100000101001110010001011000011011122122111111212222111221121222212211112121222111122112111111121211222212111111111111111111", "positions_angstrom": [[6.8, 8.84, 12.191], [8.244, 7.063, 5.234], [1.873, 1.411, 7.053], [2.641, 4.255, 13.524], [0.438, 1.141, 12.455], [2.344, 6.31, 10.245], [1.326, 9.439, 7.322], [6.346, 5.178, 10.578], [9.96, 2.653, 9.69], [7.905, 9.722, 8.53], [6.283, 0.945, 11.75], [9.821, 8.393, 6.512], [7.044, 4.965, 11.988], [1.737, 3.333, 12.566], [4.308, 3.884, 6.443], [2.843, 1.04, 11.492], [5.834, 3.601, 10.14], [9.495, 9.501, 8.859], [7.973, 9.884, 5.319], [5.726, 4.216, 5.719], [7.394, 2.097, 5.586], [3.8, 10.243, 7.548], [8.786, 10.454, 12.858], [7.485, 3.846, 7.636], [7.285, 5.781, 9.4], [7.238, 3.66, 6.023], [0.405, 1.994, 6.803], [0.95, 2.592, 10.3], [4.22, 1.645, 15.722], [1.698, 5.361, 7.789], [3.463, 5.489, 11.032], [2.68, 9.256, 8.17], [3.376, 3.958, 10.494], [3.038, 9.913, 11.22], [9.048, 1.709, 10.676], [7.784, 0.582, 7.649], [1.443, 4.853, 6.259], [3.001, 4.612, 5.748], [6.338, 2.822, 14.644], [8.394, 4.509, 5.244], [8.338, 4.94, 8.494], [3.43, 1.327, 7.443], [1.965, 6.646, 8.728], [0.536, 7.417, 8.786], [6.17, 9.978, 11.176], [4.382, 4.26, 8.046], [9.308, 4.144, 9.549], [0.031, 8.687, 7.915], [7.431, 8.528, 7.491], [2.377, 9.635, 9.737], [2.544, 9.064, 12.475], [4.621, 9.554, 11.019], [0.649, 3.451, 6.166], [0.347, 5.81, 5.456], [6.958, 9.768, 9.786], [4.195, 2.248, 6.356], [9.213, 5.822, 5.771], [9.158, 5.789, 7.398], [4.793, 2.961, 15.054], [9.852, 1.128, 5.922], [3.16, 5.57, 12.623], [9.327, 1.356, 12.277], [8.248, 0.815, 6.095], [3.086, 7.684, 8.11], [8.273, 8.459, 6.076], [10.147, 2.132, 8.198], [1.58, 2.019, 11.677], [4.375, 3.343, 9.382], [3.798, 1.894, 8.915], [8.07, 9.021, 13.24], [9.196, 7.905, 13.179], [4.962, 6.049, 10.721], [9.143, 2.253, 22.532], [5.22, 11.089, 23.233], [1.961, 7.498, 21.31], [3.946, 3.947, 24.43], [5.419, 7.41, 22.92], [5.009, 10.895, 21.09], [9.448, 9.206, 22.115], [1.264, 5.684, 20.32], [4.886, 1.911, 18.738], [2.76, 4.204, 20.013], [0.39, 5.8, 18.58], [2.839, 8.972, 24.176], [1.785, 4.698, 14.76], [1.051, 5.623, 22.737], [5.313, 3.876, 22.89], [7.773, 2.21, 24.068], [0.381, 7.619, 22.72], [0.302, 3.891, 20.904], [5.165, 3.635, 20.78], [6.477, 3.287, 19.167], [2.599, 5.626, 24.039], [3.4, 10.927, 24.625], [8.882, 5.11, 22.28], [7.342, 7.811, 21.828], [-0.02, 3.821, 22.997], [3.799, 1.795, 20.446], [6.018, 9.358, 23.722], [6.868, 7.197, 24.417], [3.805, 5.53, 22.394], [6.333, 5.595, 22.513], [10.417, 2.252, 18.252], [8.733, 10.731, 24.03], [1.144, 9.567, 23.267], [10.385, 7.703, 17.867], [10.208, 11.36, 20.485], [4.356, 10.823, 17.246], [4.328, 5.57, 20.289], [7.994, 8.831, 23.591], [5.714, 5.314, 18.846], [9.142, 3.88, 24.55], [4.894, 7.092, 16.748], [1.468, 3.956, 24.602], [1.569, 7.381, 24.481], [1.123, 1.964, 23.062], [4.44, 4.256, 15.98], [3.22, 8.853, 20.508], [8.128, 4.367, 19.857], [4.878, 7.485, 20.819], [10.23, 11.06, 22.468], [3.872, 9.0, 22.518], [2.382, 10.829, 20.495], [3.196, 7.918, 17.48], [6.156, 1.267, 24.808], [5.894, 5.284, 16.797], [3.49, 9.4, 16.069], [3.034, 6.579, 19.107], [2.44, 11.551, 17.865], [0.893, 10.79, 18.828], [9.492, 2.721, 19.898], [9.965, 9.812, 17.746], [7.905, 5.523, 23.915], [4.159, 9.303, 18.73], [6.436, 2.148, 22.503], [10.069, 6.869, 20.864], [7.767, 1.798, 19.334], [6.666, 3.962, 24.398], [9.298, 7.256, 23.927], [3.822, 2.15, 22.554], [4.024, 7.238, 24.439], [8.238, 6.318, 20.6], [2.698, 2.346, 24.201], [1.578, 8.808, 18.904], [9.252, 5.532, 14.178], [7.365, 8.137, 16.595], [1.502, 7.467, 16.578], [8.707, 2.567, 13.131], [7.345, 9.193, 14.679], [6.918, 3.59, 17.254], [4.045, 3.37, 13.64], [0.809, 9.169, 14.527], [1.982, 3.794, 17.286], [7.088, 6.181, 15.555], [6.317, 10.169, 17.188], [9.408, 7.582, 16.175], [8.129, 1.4, 16.324], [8.288, 7.403, 18.788], [4.684, 7.994, 13.914], [7.102, 9.799, 19.854], [6.61, 2.867, 12.527]]}, "notes_on_the_results": {"known_limit": "Where our DFT code holds a lanthanide's 4f shell in the core, it uses pslibrary's PAW files with an added f projector. That projector was set by agreement with VASP, so a repeat in VASP isn't wholly independent. "}, "run_times": ["melt and quench of 2 cells with the learned potential PET-MAD, 64 runs (161 atoms): 2,037 to 5,938 s each on 4 vCPUs (AMD EPYC, Intel Xeon).", "r²SCAN relaxation in our DFT code, 127 runs (161 atoms): 320 to 2,757 s each on 16 vCPUs (AMD EPYC, Intel Xeon).", "HSE06 single point in our DFT code, 4 runs (161 atoms): 553 to 1,303 s each on 16 vCPUs (AMD EPYC, Intel Xeon)."]}